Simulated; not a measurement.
{"material": "amorphous SiO₂/largely crystalline HfO₂ with an oxide layer of 75% Mo and 25% Sc", "family": "dipole layers between amorphous silica and largely crystalline hafnia", "design": {"dopant": "Sc", "codopant": "Mo", "share": 75}, "added_cations_1e14_per_cm2": {"Mo": 5.44, "Sc": 1.81}, "method": "Learned potentials made this structure. NEP89 quenched the two films, and PET-MAD relaxed them, and then, with every mass set to 25 u, melted the middle of the stack at 5000 K, held it at 3200 K for 4.5 ps, cooled it to 1400 K in 9 ps and then to 100 K, and relaxed it. r²SCAN at 500 eV (PAW, Γ point, dipole correction) then relaxed it for up to 12 steps, towards 0.12 eV/Å. Atoms tagged 0 stayed where the potentials put them, and those tagged 2 moved as one body. The undoped stacks' and crystalline oxides' values were calculated beforehand in the DFT code, with the same PAW files. A threshold shift is the vacuum step of a blank, which is the same stack with a layer of HfO₂, less this stack's.", "check_against_measurements": "This method missed its check: for six elements, differences between mean shifts were 0.32 V off, where 0.25 was allowed and predicting no change gives 0.44. That supports a large change's direction, and not its size. The other quantities are unchecked. No measured shift was compared for Mo. Measured with Sc alone, in other stacks: −0.05 V for a whole film of its oxide, with fixed charge taken out (Adachi et al., ECS Transactions 11(4), 157, 2007).", "limits": "There is no silicon channel, gate metal or fixed charge, and the layer was put at the interface by hand. The potentials have no explicit long-range electrostatics. PET-MAD's energies favour large dipoles more than r²SCAN's do, so it probably exaggerates differences between layers. The slab's free faces can set its gap. The melt's height is fixed by an assumed volume for each oxide, which the added thickness mostly repeats.", "note": "This is one small glass. Its step scatters from glass to glass by 0.6 to 1.2 V, depending on the layer, so only the mean of many is a prediction. A state's shares are as the DFT code divides it among the atoms, and another division would give other shares.", "zero_of_the_shifts": "The blank only adds HfO₂ to HfO₂, which should shift nothing, yet its vacuum step lies 0.26 ± 0.05 V from that of the stack with no layer, for an unknown cause. So the zero of these shifts is unsure by about that much, and those from the blank were mostly more negative than the measured ones. This layer's mean shift is negative from the blank and positive from the stack with no layer, so the calculation doesn't show which way it moves a threshold.", "threshold_shift_of_all_cells_V": {"mean": -0.142, "standard_error": 0.07, "cells": 127, "mean_from_the_stack_with_no_layer": 0.121}, "r2SCAN": {"vacuum_step_hafnia_less_silica_eV": -0.743, "slab_gap_eV": 1.358, "highest_filled_state_shares": {"Si": 0.0, "O": 0.95, "Hf": 0.05, "Mo": 0.0, "Sc": 0.0}, "lowest_empty_state_shares": {"Si": 0.02, "O": 0.35, "Hf": 0.0, "Mo": 0.61, "Sc": 0.01}, "threshold_shift_V": -0.676, "largest_force_left_eV_per_angstrom": 0.046, "dopants": {"Mo": {"effective_coordination_number": 4.06, "oxygen_bond_angstrom": 1.799, "share_of_its_oxygens_on_Si": 0.26, "share_of_its_oxygens_on_Hf": 0.41}, "Sc": {"effective_coordination_number": 5.06, "oxygen_bond_angstrom": 2.058, "share_of_its_oxygens_on_Si": 0.45, "share_of_its_oxygens_on_Hf": 0.27}}, "Si_O_Si_bridges": 42, "oxygens_on_one_Si": 12, "O_O_bonds": 0}, "structure_from_the_learned_potentials": {"cell_angstrom": [10.5, 10.5, 30.0], "elements": "Si O O Si Si Si Si O O Si Si O Si O O O O O O Si O O Si O O O O Si O Si O Si O O O O O O Si O O O Si O Si O Si Si O Si O Si Si O O Si O O O O O O O Si O Si O O O O O O O O O Hf Hf Hf O O O Hf O Hf O Hf O Hf Hf Hf O O O Hf O O Hf Hf O O Hf Hf O O O Hf O O Hf O O Hf O O O O O Hf Hf O O Hf O O Hf O O Hf Hf O O O O O O O O O O O Hf O O O O O Mo Mo O O O O O O Mo O Sc O Mo O Mo O O O O O O Mo O O O O Sc", "tags": "00011000001101010111011001100101111101110100111110001101111001001010101012121222221222212211211211212121112211121121212211221222211121121121112211111111111111111111111111111", "positions_angstrom": [[0.76, 0.581, 5.774], [4.452, 4.374, 7.94], [8.65, 3.185, 6.663], [6.094, 3.239, 13.487], [9.736, 3.818, 10.34], [4.683, 7.5, 6.473], [5.706, 1.906, 5.866], [0.191, 9.733, 6.481], [2.17, 0.05, 5.122], [8.631, 1.666, 6.074], [6.217, 7.047, 10.329], [4.656, 7.259, 10.189], [9.533, 9.768, 7.623], [0.882, 0.596, 13.686], [4.379, 6.017, 5.861], [0.508, 7.043, 11.727], [1.183, 1.844, 6.699], [2.872, 1.792, 12.057], [8.734, 4.688, 11.26], [9.142, 0.949, 11.143], [5.341, 3.475, 5.602], [5.653, 10.049, 9.196], [7.996, 2.061, 15.629], [3.704, 10.429, 7.377], [3.813, 7.754, 7.829], [5.485, 10.162, 11.988], [0.657, 4.147, 11.113], [9.352, 4.511, 7.267], [2.787, 3.875, 5.963], [9.739, 0.463, 13.696], [4.206, 8.718, 5.483], [7.691, 5.465, 12.185], [10.234, 9.7, 9.032], [7.244, 4.404, 13.327], [9.489, 2.244, 10.251], [7.716, 0.384, 10.612], [7.197, 1.58, 5.324], [6.926, 8.417, 10.828], [3.23, 4.357, 9.061], [6.357, 5.852, 11.396], [8.646, 0.603, 7.316], [3.727, 3.84, 10.515], [1.56, 3.396, 6.911], [2.054, 3.38, 8.456], [3.313, 7.36, 9.303], [10.015, 9.593, 16.817], [8.238, 8.101, 13.714], [4.095, 2.383, 11.128], [2.338, 8.447, 9.914], [7.62, 7.162, 7.622], [9.89, 1.242, 5.081], [4.726, 0.668, 8.407], [6.422, 9.939, 10.629], [5.44, 2.583, 12.109], [8.622, 8.436, 7.619], [2.366, 1.216, 13.506], [7.068, 6.63, 9.034], [4.213, 1.479, 9.76], [6.708, 2.162, 14.56], [9.582, 4.357, 8.863], [0.354, 4.46, 6.632], [8.381, 6.867, 12.654], [4.675, 0.869, 5.147], [4.265, 4.461, 6.316], [2.361, 5.364, 12.989], [3.661, 10.243, 5.751], [2.647, 5.86, 9.252], [8.454, 5.859, 7.038], [9.198, 1.088, 15.098], [5.608, 1.663, 7.484], [10.34, 10.419, 11.416], [6.298, 7.531, 6.735], [4.321, 0.616, 16.372], [6.53, 1.616, 24.917], [7.011, 3.416, 19.236], [5.092, 1.615, 23.391], [5.985, 1.662, 19.522], [10.348, 5.111, 23.387], [6.204, 10.364, 23.104], [8.975, 5.109, 24.855], [3.678, 6.871, 22.912], [10.342, 1.615, 23.388], [2.465, 9.023, 17.065], [5.09, 8.616, 23.397], [3.676, 10.368, 22.909], [7.677, 10.364, 24.489], [8.936, 3.355, 22.904], [1.396, 7.299, 20.892], [7.68, 6.863, 24.489], [7.681, 3.36, 24.487], [2.165, 9.022, 20.156], [2.377, 5.921, 19.804], [3.719, 8.62, 24.869], [8.544, 6.753, 20.822], [6.567, 6.757, 19.792], [8.93, 6.865, 22.904], [3.47, 10.484, 20.839], [8.697, 10.434, 20.83], [1.278, 8.616, 24.916], [10.461, 5.65, 21.065], [2.427, 6.865, 24.494], [8.54, 3.332, 20.798], [6.213, 3.363, 23.096], [10.045, 1.604, 21.237], [2.24, 1.476, 21.099], [9.096, 5.406, 15.683], [0.964, 3.363, 23.096], [6.536, 5.111, 24.917], [1.002, 1.996, 19.718], [7.154, 10.442, 19.118], [7.749, 5.044, 21.365], [2.429, 3.363, 24.49], [0.017, 5.406, 16.948], [4.559, 10.345, 18.937], [0.956, 6.865, 23.103], [4.838, 8.83, 21.198], [0.954, 10.366, 23.103], [6.894, 5.294, 18.516], [2.425, 10.366, 24.493], [8.971, 8.615, 24.859], [9.747, 10.395, 19.126], [6.073, 8.68, 19.677], [3.72, 1.616, 24.865], [3.686, 3.362, 22.908], [0.386, 5.218, 18.882], [6.205, 6.866, 23.105], [1.284, 5.112, 24.916], [10.341, 8.616, 23.389], [5.096, 5.112, 23.392], [4.845, 4.103, 14.105], [8.808, 5.746, 19.008], [10.229, 8.476, 21.322], [8.927, 10.366, 22.902], [0.469, 7.398, 19.037], [5.036, 1.278, 21.192], [6.531, 8.614, 24.919], [9.946, 3.404, 19.363], [7.69, 8.677, 20.946], [1.278, 1.618, 24.918], [7.522, 1.602, 20.931], [0.886, 9.341, 18.425], [4.6, 4.906, 21.048], [3.724, 5.114, 24.861], [8.97, 1.61, 24.862], [7.337, 9.756, 15.959], [7.887, 8.379, 17.952], [3.758, 4.528, 19.582], [4.123, 9.63, 17.133], [4.76, 5.314, 18.351], [9.182, 9.401, 13.56], [8.54, 7.372, 15.136], [6.623, 8.429, 13.803], [1.716, 0.654, 18.493], [2.441, 2.437, 14.581], [8.368, 10.018, 17.383], [7.178, 5.856, 16.626], [6.666, 7.829, 16.14], [4.776, 8.754, 15.427], [3.516, 3.779, 15.354], [1.916, 3.714, 19.085], [4.814, 9.254, 13.529], [3.962, 7.997, 12.878], [4.361, 3.184, 16.68], [8.528, 3.552, 15.843], [2.682, 5.151, 15.886], [7.721, 1.415, 17.13], [8.938, 1.467, 12.68], [0.77, 5.462, 12.455], [5.345, 8.249, 17.736], [10.214, 5.212, 13.907], [3.48, 0.03, 13.814], [4.3, 2.838, 19.271], [0.552, 8.835, 10.518]]}, "structure_after_r2SCAN": {"cell_angstrom": [10.5, 10.5, 30.0], "elements": "Si O O Si Si Si Si O O Si Si O Si O O O O O O Si O O Si O O O O Si O Si O Si O O O O O O Si O O O Si O Si O Si Si O Si O Si Si O O Si O O O O O O O Si O Si O O O O O O O O O Hf Hf Hf O O O Hf O Hf O Hf O Hf Hf Hf O O O Hf O O Hf Hf O O Hf Hf O O O Hf O O Hf O O Hf O O O O O Hf Hf O O Hf O O Hf O O Hf Hf O O O O O O O O O O O Hf O O O O O Mo Mo O O O O O O Mo O Sc O Mo O Mo O O O O O O Mo O O O O Sc", "tags": "00011000001101010111011001100101111101110100111110001101111001001010101012121222221222212211211211212121112211121121212211221222211121121121112211111111111111111111111111111", "positions_angstrom": [[0.76, 0.581, 5.774], [4.452, 4.374, 7.94], [8.65, 3.185, 6.663], [6.055, 3.134, 13.447], [9.725, 3.808, 10.342], [4.683, 7.5, 6.473], [5.706, 1.906, 5.866], [0.191, 9.733, 6.481], [2.17, 0.05, 5.122], [8.631, 1.666, 6.074], [6.232, 7.053, 10.315], [4.68, 7.311, 10.165], [9.533, 9.768, 7.623], [0.826, 0.575, 13.651], [4.379, 6.017, 5.861], [0.426, 7.079, 11.74], [1.183, 1.844, 6.699], [2.819, 1.786, 12.056], [8.667, 4.63, 11.243], [9.099, 0.948, 11.118], [5.341, 3.475, 5.602], [5.648, 10.046, 9.184], [7.967, 2.001, 15.551], [3.704, 10.429, 7.377], [3.813, 7.754, 7.829], [5.461, 10.086, 11.962], [0.614, 4.185, 11.147], [9.352, 4.511, 7.267], [2.787, 3.875, 5.963], [9.685, 0.407, 13.616], [4.206, 8.718, 5.483], [7.628, 5.407, 12.172], [10.23, 9.716, 9.036], [7.156, 4.334, 13.284], [9.534, 2.223, 10.236], [7.671, 0.414, 10.577], [7.197, 1.58, 5.324], [6.98, 8.412, 10.792], [3.231, 4.356, 9.06], [6.319, 5.845, 11.37], [8.646, 0.603, 7.316], [3.709, 3.818, 10.51], [1.56, 3.396, 6.911], [2.054, 3.38, 8.456], [3.32, 7.366, 9.305], [9.809, 9.59, 16.876], [8.155, 8.055, 13.721], [4.044, 2.351, 11.113], [2.327, 8.435, 9.922], [7.62, 7.162, 7.622], [9.89, 1.242, 5.081], [4.726, 0.668, 8.407], [6.41, 9.919, 10.619], [5.403, 2.512, 12.067], [8.622, 8.436, 7.619], [2.332, 1.118, 13.471], [7.078, 6.611, 9.027], [4.16, 1.451, 9.746], [6.68, 2.038, 14.479], [9.582, 4.357, 8.863], [0.354, 4.46, 6.632], [8.313, 6.789, 12.693], [4.675, 0.869, 5.147], [4.265, 4.461, 6.316], [2.272, 5.448, 13.06], [3.661, 10.243, 5.751], [2.667, 5.862, 9.264], [8.454, 5.859, 7.038], [9.158, 1.019, 15.035], [5.608, 1.663, 7.484], [10.25, 10.377, 11.459], [6.298, 7.531, 6.735], [3.964, 0.488, 16.202], [6.004, 1.7, 24.88], [6.617, 3.452, 19.17], [4.566, 1.698, 23.354], [5.574, 1.716, 19.472], [9.821, 5.194, 23.35], [5.678, 10.447, 23.067], [8.449, 5.193, 24.818], [3.152, 6.954, 22.875], [9.816, 1.698, 23.351], [2.179, 8.964, 17.175], [4.564, 8.7, 23.36], [3.15, 10.452, 22.872], [7.151, 10.447, 24.452], [8.41, 3.438, 22.867], [0.989, 7.275, 20.986], [7.154, 6.946, 24.452], [7.155, 3.443, 24.45], [1.775, 8.965, 20.309], [1.955, 5.911, 19.862], [3.193, 8.704, 24.832], [8.105, 6.833, 20.781], [6.183, 6.838, 19.724], [8.404, 6.948, 22.867], [2.957, 10.613, 20.733], [8.271, 10.515, 20.78], [0.752, 8.699, 24.879], [9.996, 5.67, 21.087], [1.901, 6.948, 24.456], [8.089, 3.409, 20.76], [5.687, 3.447, 23.059], [9.57, 1.675, 21.227], [1.766, 1.61, 21.227], [8.912, 5.398, 15.687], [0.438, 3.446, 23.059], [6.01, 5.194, 24.88], [0.582, 2.008, 19.78], [6.81, 10.507, 19.045], [7.279, 5.119, 21.285], [1.903, 3.446, 24.453], [-0.205, 5.418, 16.967], [4.225, 10.347, 18.81], [0.43, 6.948, 23.066], [4.387, 8.938, 21.133], [0.428, 10.449, 23.066], [6.507, 5.336, 18.484], [1.899, 10.449, 24.456], [8.445, 8.698, 24.822], [9.48, 10.495, 19.146], [5.665, 8.754, 19.674], [3.194, 1.699, 24.828], [3.159, 3.445, 22.871], [-0.003, 5.227, 18.926], [5.679, 6.949, 23.068], [0.758, 5.196, 24.879], [9.815, 8.699, 23.352], [4.57, 5.196, 23.355], [4.8, 3.925, 14.154], [8.422, 5.772, 18.98], [9.77, 8.505, 21.278], [8.401, 10.449, 22.865], [0.109, 7.408, 19.073], [4.575, 1.312, 21.104], [6.005, 8.697, 24.882], [9.54, 3.429, 19.361], [7.245, 8.769, 20.93], [0.752, 1.702, 24.881], [7.068, 1.667, 20.896], [0.595, 9.308, 18.541], [4.201, 4.957, 21.046], [3.198, 5.197, 24.824], [8.444, 1.693, 24.825], [7.154, 9.754, 15.928], [7.652, 8.406, 17.98], [3.347, 4.558, 19.594], [3.844, 9.555, 17.082], [4.361, 5.334, 18.357], [9.101, 9.346, 13.529], [8.411, 7.376, 15.169], [6.544, 8.376, 13.768], [1.593, 0.558, 18.855], [2.54, 2.208, 14.657], [8.148, 10.027, 17.382], [6.945, 5.839, 16.591], [6.498, 7.833, 16.136], [4.599, 8.682, 15.336], [3.681, 3.419, 15.533], [1.509, 3.712, 19.097], [4.74, 9.118, 13.465], [3.972, 7.826, 12.772], [4.712, 2.914, 16.796], [8.458, 3.512, 15.712], [2.782, 4.729, 16.081], [7.675, 1.42, 17.062], [8.878, 1.464, 12.648], [0.695, 5.501, 12.496], [5.087, 8.233, 17.666], [10.132, 5.247, 13.932], [3.357, -0.153, 13.636], [3.854, 2.864, 19.261], [0.541, 8.835, 10.525]]}, "run_times": ["melt and quench of 2 cells with the learned potential PET-MAD, 64 runs (173 atoms): 3,276 to 6,754 s each on 4 vCPUs (AMD EPYC).", "r²SCAN relaxation, 128 runs (173 atoms): 110 to 1,056 s each on 16 vCPUs (AMD EPYC, Intel Xeon).", "HSE06 single point, 4 runs (173 atoms): 512 to 878 s each on 16 vCPUs (AMD EPYC, Intel Xeon)."]}